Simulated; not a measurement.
{"formula": "Rb3Li2VF8", "space_group": "P-3m1", "property": "band gap", "method": {"name": "HSE06, without phonons or spin–orbit coupling", "program": "dft", "known_error": "In our tests on 44 magnetic insulators of 3d metals, HSE06 missed the measured gap, mostly an edge of absorption, by 0.7 eV on average, and was usually too wide."}, "notes": ["The least direct gap is taken within one spin.", "Excitations within a partly filled d shell can absorb light far below this gap.", "The remaining notes are on the crystal's structure and ground state.", "r²SCAN+U can choose the wrong magnetic order, or give one to a crystal that really has none."], "caution": "The crystal's structure or ground state is in some doubt; see the notes after the results.", "values": {"band_gap_eV": 3.65, "gap_type": "indirect", "valence_top_at": "L", "conduction_bottom_at": "Γ", "least_direct_gap_eV": 3.72, "least_direct_gap_at": "L", "sizes_of_the_largest_moments_within_atomic_spheres_μB": {"V": 1.55}}, "structure": {"cell": {"a": 5.725, "c": 7.765}, "sites": [["Rb", "1a", 0, 0, 0], ["Rb", "2d", "1/3", "2/3", 0.2991], ["Li", "2d", "1/3", "2/3", 0.7441], ["V", "1b", 0, 0, 0.5], ["F", "2d", "1/3", "2/3", 0.9657], ["F", "6i", 0.1596, 0.8404, 0.6455]], "relaxed_in": "r²SCAN+U (U = 1 eV on V)", "starting_structure": "a calculated one from the Alexandria database"}, "ground_state": {"method": "r²SCAN+U", "program": "dft", "energy_above_hull_meV_per_atom": 53, "band_gap_eV": 1.82, "magnetic_order": "ferromagnetic", "kind_of_order_is_decided_in_this_method": false}, "notes_on_the_results": {"notes": ["Both edges belong to the majority spin.", "The remaining notes are on the crystal's structure and ground state.", "The magnetic order is undecided, since the lowest states are too close to rank with confidence.", "The gap depends on the order: in r²SCAN+U and on the same k-points, another state, with opposed spins and no net moment, has a gap that is 0.06 eV wider."]}, "run_times": {"this_property": ["HSE06 single point with band energies (14 atoms, 36 k-points, bands at 3 k-points, spin-polarised): 17 s on 16 vCPUs (AMD EPYC)."]}}